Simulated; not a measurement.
{"formula": "CsAm2Cl8", "space_group": "C2/m", "property": "Bader charges", "method": {"name": "r²SCAN+rVV10, with Bader's analysis of the density", "program": "our DFT code", "known_error": "In our tests on over 100 crystals, our DFT code's and VASP's mean charges of an element differed by 0.01 e in the median, and by about 0.3 e at most, in perchlorates, where our DFT code's match a calculation with all the electrons."}, "notes": ["Sites are numbered by element in the order of the structure's list, and are given only where an element's atoms differ by 0.05 e or more.", "A Bader charge is not an oxidation state: in a salt it's usually smaller, and in an alloy it also counts how the atoms share the space.", "Our own script averages the atoms' charges, and gives any maximum of the density on a bond between two like atoms of a non-metal or metalloid to those atoms.", "Electrons between the atoms, as in an electride, count as an atom's unless the density has a maximum there.", "The values leave out spin–orbit coupling.", "The remaining notes are on the crystal's structure and ground state.", "Nearly all the compounds of Am from which the hull is built are copies of like elements' compounds, so a missing competing phase is likelier than usual.", "A partly filled 5f shell has several states in r²SCAN, and a calculation can end in one that is up to 0.1 eV per atom above the lowest, with another gap and another ranking of the magnetic orders. In our tests against measurement, r²SCAN bound trivalent americium too weakly, by about 0.8 eV for each Am atom, and tetravalent by 0.4. So it can make americium divalent where it really isn't.", "r²SCAN+rVV10 can give a metal moments that are too large, or that the real one lacks, and can choose the wrong order."], "caution": "The crystal's structure or ground state is in some doubt; see the notes after the results.", "values": {"mean_charges_e": {"Cs": 0.88, "Am": 2.11, "Cl": -0.64}, "charges_of_unlike_sites_e": {"Cl1": -0.67, "Cl2": -0.59, "Cl3": -0.65}, "mean_basin_volumes_Å3": {"Cs": 34.2, "Am": 18.3, "Cl": 27.6}}, "structure": {"cell": {"a": 8.479, "b": 12.936, "c": 5.379, "beta": 99.24}, "sites": [["Cs", "2a", 0, 0, 0], ["Am", "4h", 0, 0.323, 0.5], ["Cl", "4g", 0, 0.2666, 0], ["Cl", "4i", 0.4063, 0, 0.2226], ["Cl", "8j", 0.1912, 0.1391, 0.5689]], "relaxed_in": "r²SCAN+rVV10", "starting_structure": "a guess, made by putting other elements into another crystal's structure, with its cell estimated from like compounds, by learned potentials and a fit to DFT's volumes"}, "ground_state": {"method": "r²SCAN+rVV10", "program": "our DFT code", "energy_above_hull_meV_per_atom": 16, "magnetic_order": "ferromagnetic"}, "notes_on_the_results": {"notes": ["The remaining notes are on the crystal's structure and ground state.", "The ground state's moments on americium are the spins alone, without the orbital moments that spin–orbit coupling brings. The real moments on americium, and their order, may be quite different, or they may vanish.", "r²SCAN puts the filled 5f levels of americium too high and the empty ones too low, which can close a gap, and then makes its magnetic order unreliable. Such salts are usually insulators, so the real crystal may well have a gap.", "Spin–orbit coupling takes the ground state's density of states at the Fermi level from 0.63 to 0.83 per eV per atom. So large a change may come from a sharp peak, and is then unreliable."]}, "run_times": {"this_property": ["Our DFT code, r²SCAN+rVV10 single point with Bader charges (11 atoms, 324 k-points, spin-polarised): 2.1 min on 16 vCPUs (Intel Xeon)."]}}